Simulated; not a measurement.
{"material": "amorphous Al₇₈Si₁₆B₆ oxynitride with 35% N", "family": "silicate glasses and oxynitrides", "design": {"base": "Al", "second": "Si", "second_percent": 16, "third": "B", "third_percent": 6, "fourth": null, "fourth_percent": 0, "nitrogen": 35}, "nominal_atomic_percent": {"Al": 33.27, "B": 2.56, "N": 20.07, "O": 37.28, "Si": 6.82}, "method": "One cell of this glass, which learned potentials quenched from the melt and DFT then relaxed. One cell's values scatter about the glass's. Springs kept the hot anions from pairing. So fast a quench leaves more disorder than a real glass has, and the composition may really crystallise or unmix. VASP then calculated the cells in r²SCAN+rVV10 at one k-point, without spin. A cell counts as relaxed if no force is over 0.15 eV/Å. A learned potential proposes how the ions follow a strain or a field, and directions in which it slides are pinned. That can leave one cell's modulus a fifth too high. The moduli are Voigt's averages, an upper bound. Neighbours are counted within 1.32 times the cation's usual distance to its three nearest anions, and their means are over the cations. The mean bond length averages each kind of bond's median. The formation energy is from the elements' crystals and molecules, whose runs had their own cutoff and k-meshes, with no correction. The electrons' responses are plain r²SCAN's. The spectrum is of independent electrons on a finer mesh, with the empty bands raised by HSE06's shift. Tauc's line is fitted where α is 30,000 to 200,000 per cm, and no gap is given where it ends well below the cells' lowest transitions. The index is at 633 nm, from ε∞ in a finite field, with that spectrum's dispersion.", "check_against_measurements": {"summary": "Against measurements on dense films and bulk glasses of oxides and oxynitrides, this method's mean error, and its root-mean-square error in a change, were: density 1% low and 5% (45 cases); Young's modulus 18% low and 21% (29 cases); index 1% high and 3% (34 cases); dielectric constant κ 3% low and 37% (76 cases); Tauc gap 13% low and 23% (31 cases, and 1 with no value). Over amorphous materials of all sorts, they were 1% high and 2% for 50 bond lengths, and 1% high and 13% for 53 coordination numbers. No formation energy or thermal conductivity was compared.", "properties": {"density": {"bar": "met", "least_change_taken_as_resolved": "12%"}, "Young's modulus": {"bar": "missed, with an error in a change of 21% (23% among films), against a bar of 11% and 64% for predicting no change", "least_change_taken_as_resolved": "26%"}, "refractive index": {"bar": "missed, with an error in a change of 4.1% among films, against a bar of 3.5% and 19% for predicting no change", "least_change_taken_as_resolved": "7%"}, "dielectric constant κ": {"bar": "missed, with an error in a change of 37% (45% among films), against a bar of 15% and 90% for predicting no change", "least_change_taken_as_resolved": "45%"}, "Tauc gap": {"bar": "missed, with an error in a change of 23%, against a bar of 9% and 39% for predicting no change", "least_change_taken_as_resolved": "26%"}, "mean bond length": {"bar": "missed, with an error in a change of 2.7% among films, against a bar of 2% and 22% for predicting no change", "least_change_taken_as_resolved": "4%"}, "mean coordination number": {"bar": "missed, with an error in a change of 13% (15% among films), against a bar of 10% and 69% for predicting no change", "least_change_taken_as_resolved": "17%"}}}, "atoms_in_the_cell": {"Al": 33, "B": 3, "N": 20, "O": 38, "Si": 7}, "density_g_per_cm3": 2.999, "youngs_modulus_gpa": 182.544, "mean_coordination": 4.256, "mean_bond_length_angstrom": 1.796, "formation_energy_ev_per_atom": -2.425, "bulk_modulus_gpa": 130.164, "shear_modulus_gpa": 72.08, "failures": [], "structure_from_the_learned_potential": {"cubic_cell_side_angstrom": 10.363, "positions_angstrom": {"Al": [[6.846, 8.487, 1.695], [6.101, 5.568, 5.51], [7.334, 2.919, 3.191], [10.047, 8.541, 1.939], [2.766, 0.637, 6.718], [4.738, 1.674, 4.619], [1.421, 7.475, 9.019], [9.237, 9.009, 7.326], [6.449, 0.4, 3.085], [8.36, 1.698, 8.142], [8.401, 6.026, 3.206], [1.755, 2.539, 4.427], [3.684, 9.356, 8.398], [4.172, 7.343, 0.16], [10.215, 5.698, 0.452], [0.484, 2.672, 9.829], [3.665, 1.698, 9.296], [3.556, 3.909, 6.304], [5.048, 9.397, 4.942], [1.085, 5.098, 2.879], [3.895, 6.956, 3.431], [3.825, 6.271, 7.895], [2.34, 7.881, 5.878], [6.099, 0.781, 10.064], [0.79, 5.422, 7.426], [4.148, 4.314, 3.297], [5.342, 3.559, 0.995], [7.025, 6.135, 0.387], [7.66, 8.226, 4.798], [9.072, 8.11, 9.822], [2.759, 4.61, 0.181], [9.459, 4.009, 5.125], [4.059, 9.868, 1.939]], "B": [[5.555, 0.76, 7.332], [2.554, 3.379, 8.205], [10.117, 8.109, 4.684]], "N": [[2.102, 6.811, 7.332], [6.636, 1.723, 4.424], [9.226, 8.565, 5.651], [1.957, 4.058, 7.172], [4.53, 0.257, 3.495], [2.27, 3.048, 9.615], [3.571, 3.124, 4.634], [5.13, 0.217, 8.646], [6.889, 6.206, 7.325], [3.819, 5.775, 9.672], [4.616, 0.614, 6.173], [1.386, 1.427, 5.86], [9.072, 2.313, 5.798], [6.852, 4.339, 0.445], [7.894, 1.612, 9.995], [6.675, 9.025, 3.495], [8.585, 9.364, 0.897], [7.023, 4.002, 5.941], [9.54, 5.139, 6.587], [6.821, 1.409, 7.207]], "O": [[2.591, 0.557, 8.51], [7.952, 1.381, 2.222], [5.96, 7.582, 0.244], [1.073, 7.833, 4.697], [8.594, 6.41, 10.016], [3.947, 8.004, 1.92], [1.562, 1.951, 2.795], [9.566, 3.786, 0.11], [3.832, 8.04, 4.806], [5.819, 10.131, 1.19], [3.825, 4.203, 1.536], [10.196, 2.348, 8.231], [5.118, 5.708, 3.881], [7.956, 3.683, 8.396], [0.724, 9.804, 2.448], [5.709, 3.298, 2.689], [2.916, 8.367, 9.686], [3.848, 2.829, 7.806], [10.317, 8.435, 8.581], [1.353, 4.872, 1.146], [0.697, 3.995, 4.251], [2.785, 0.366, 1.056], [4.993, 2.124, 0.073], [0.073, 1.239, 0.682], [0.699, 5.792, 9.201], [7.758, 8.596, 8.366], [9.409, 7.847, 3.439], [0.26, 7.597, 0.564], [7.475, 6.472, 4.651], [6.356, 8.598, 6.084], [9.438, 0.358, 7.445], [2.682, 5.68, 3.375], [4.475, 5.388, 6.459], [9.896, 5.735, 2.309], [7.412, 6.783, 1.981], [2.733, 9.258, 6.834], [8.427, 4.195, 3.596], [4.88, 7.85, 8.025]], "Si": [[10.313, 1.581, 6.682], [1.385, 0.731, 1.807], [7.327, 2.318, 5.849], [8.01, 3.48, 10.019], [6.498, 7.793, 7.554], [7.945, 4.897, 7.142], [8.762, 0.735, 0.897]]}}, "structure_relaxed_by_dft": {"cubic_cell_side_angstrom": 10.359, "positions_angstrom": {"Al": [[6.829, 8.478, 1.701], [6.085, 5.577, 5.509], [7.345, 2.913, 3.187], [10.05, 8.52, 1.942], [2.774, 0.635, 6.703], [4.74, 1.673, 4.618], [1.411, 7.472, 9.037], [9.237, 9.007, 7.33], [6.438, 0.398, 3.09], [8.364, 1.703, 8.133], [8.393, 6.024, 3.211], [1.763, 2.542, 4.418], [3.676, 9.353, 8.39], [4.165, 7.342, 0.16], [10.207, 5.687, 0.449], [0.498, 2.68, 9.832], [3.691, 1.704, 9.264], [3.56, 3.908, 6.304], [5.047, 9.394, 4.934], [1.084, 5.095, 2.868], [3.89, 6.96, 3.43], [3.815, 6.28, 7.892], [2.332, 7.881, 5.876], [6.1, 0.764, 10.062], [0.791, 5.429, 7.417], [4.153, 4.318, 3.294], [5.341, 3.543, 1.002], [7.02, 6.129, 0.387], [7.655, 8.221, 4.792], [9.067, 8.106, 9.82], [2.765, 4.608, 0.184], [9.474, 4.011, 5.124], [4.057, 9.864, 1.938]], "B": [[5.559, 0.754, 7.324], [2.551, 3.386, 8.203], [10.105, 8.107, 4.681]], "N": [[2.092, 6.819, 7.338], [6.641, 1.72, 4.42], [9.222, 8.559, 5.654], [1.955, 4.065, 7.168], [4.527, 0.267, 3.488], [2.285, 3.044, 9.611], [3.576, 3.126, 4.63], [5.13, 0.212, 8.642], [6.876, 6.201, 7.336], [3.813, 5.777, 9.668], [4.623, 0.609, 6.16], [1.394, 1.424, 5.844], [9.072, 2.323, 5.81], [6.842, 4.332, 0.432], [7.896, 1.607, 9.996], [6.662, 9.018, 3.499], [8.583, 9.352, 0.898], [7.003, 4.003, 5.947], [9.532, 5.147, 6.58], [6.828, 1.402, 7.202]], "O": [[2.604, 0.565, 8.495], [7.96, 1.377, 2.226], [5.954, 7.577, 0.242], [1.068, 7.825, 4.684], [8.593, 6.408, 10.028], [3.948, 7.999, 1.918], [1.557, 1.959, 2.787], [9.56, 3.782, 0.114], [3.825, 8.04, 4.805], [5.819, 10.113, 1.19], [3.829, 4.201, 1.537], [10.208, 2.331, 8.24], [5.107, 5.714, 3.891], [7.969, 3.674, 8.387], [0.705, 9.803, 2.458], [5.72, 3.316, 2.695], [2.912, 8.368, 9.682], [3.858, 2.832, 7.791], [10.311, 8.438, 8.586], [1.346, 4.847, 1.14], [0.707, 3.999, 4.247], [2.777, 0.355, 1.056], [5.0, 2.113, 0.074], [0.074, 1.24, 0.688], [0.687, 5.784, 9.193], [7.754, 8.589, 8.368], [9.38, 7.846, 3.438], [0.279, 7.589, 0.561], [7.462, 6.469, 4.655], [6.352, 8.592, 6.081], [9.432, 0.358, 7.43], [2.678, 5.683, 3.357], [4.463, 5.399, 6.46], [9.891, 5.739, 2.303], [7.392, 6.769, 1.986], [2.731, 9.258, 6.826], [8.429, 4.195, 3.603], [4.871, 7.855, 8.023]], "Si": [[10.321, 1.581, 6.676], [1.382, 0.726, 1.808], [7.322, 2.321, 5.845], [8.006, 3.476, 10.012], [6.489, 7.792, 7.552], [7.937, 4.899, 7.136], [8.763, 0.727, 0.901]]}}, "run_times": ["melt and quench on the learned potential PET-MAD-S 1.6 (with VASP's single points, to correct its pressure), 6 runs (101 to 103 atoms): 2,644 to 10,735 s each on 4 vCPUs (AMD EPYC, Intel Xeon).", "r²SCAN+rVV10 relaxation in VASP, 6 runs (101 to 103 atoms): 169 to 399 s each on 16 vCPUs (AMD EPYC, Intel Xeon).", "r²SCAN response to a field in VASP, 4 runs (101 to 103 atoms): 342 to 1,022 s each on 16 vCPUs (AMD EPYC, Intel Xeon).", "r²SCAN+rVV10 force constants in VASP, 4 runs (101 to 103 atoms): 384 to 441 s each on 16 vCPUs (AMD EPYC, Intel Xeon).", "r²SCAN+rVV10 elastic constants in VASP, 6 runs (101 to 103 atoms): 538 to 1,034 s each on 16 vCPUs (AMD EPYC, Intel Xeon).", "HSE06 levels in VASP, 4 runs (101 to 103 atoms): 72 to 126 s each on 16 vCPUs (AMD EPYC, Intel Xeon).", "r²SCAN optical spectrum in VASP, 4 runs (101 to 103 atoms): 273 to 388 s each on 16 vCPUs (AMD EPYC, Intel Xeon)."]}